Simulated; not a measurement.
{"material": "amorphous SiO₂/largely crystalline HfO₂ with an oxide layer of 50% La and 50% Pr", "family": "dipole layers between amorphous silica and largely crystalline hafnia", "design": {"dopant": "Pr", "codopant": "La", "share": 50}, "added_cations_1e14_per_cm2": {"La": 3.63, "Pr": 3.63}, "method": "Learned potentials made this structure. NEP89 quenched the two films, and PET-MAD relaxed them, and then, with every mass set to 25 u, melted the middle of the stack at 5000 K, held it at 3200 K for 4.5 ps, cooled it to 1400 K in 9 ps and then to 100 K, and relaxed it. r²SCAN in our DFT code at 500 eV (PAW, Γ point, dipole correction) then relaxed it for up to 12 steps, towards 0.12 eV/Å. Atoms tagged 0 stayed where the potentials put them, and those tagged 2 moved as one body. The undoped stacks' and crystalline oxides' values were calculated beforehand in our DFT code, with the same PAW files. A threshold shift is the vacuum step of a blank, which is the same stack with a layer of HfO₂, less this stack's. The learned potential is poor for open 4f shells, so it melted La in place of Pr, and only the DFT relaxation tells the two apart. There Pr is trivalent, with its 4f electrons held in the core, so their levels are left out of the gap.", "check_against_measurements": "This method missed its check: for six elements, differences between mean shifts were 0.32 V off, where 0.25 was allowed and predicting no change gives 0.44. That supports a large change's direction, and not its size. The other quantities are unchecked. No measured shift was compared for Pr.", "limits": "There is no silicon channel, gate metal or fixed charge, and the layer was put at the interface by hand. The potentials have no explicit long-range electrostatics. PET-MAD's energies favour large dipoles more than r²SCAN's do, so it probably exaggerates differences between layers. The slab's free faces can set its gap. The melt's height is fixed by an assumed volume for each oxide, which the added thickness mostly repeats.", "note": "This is one small glass. Its step scatters from glass to glass by 0.6 to 1.2 V, depending on the layer, so only the mean of many is a prediction. A state's shares are as our DFT code divides it among the atoms, and another division would give other shares.", "caution": "Some of these results are doubtful; see the notes after them.", "zero_of_the_shifts": "The blank only adds HfO₂ to HfO₂, which should shift nothing, yet its vacuum step lies 0.26 ± 0.05 V from that of the stack with no layer, for an unknown cause. So the zero of these shifts is unsure by about that much, and those from the blank were mostly more negative than the measured ones.", "threshold_shift_of_all_cells_V": {"mean": -0.665, "standard_error": 0.074, "cells": 126, "mean_from_the_stack_with_no_layer": -0.4}, "r2SCAN": {"vacuum_step_hafnia_less_silica_eV": -0.719, "slab_gap_eV": 3.91, "highest_filled_state_shares": {"O": 0.94, "Si": 0.0, "Hf": 0.06, "Pr": 0.0, "La": 0.0}, "lowest_empty_state_shares": {"O": 0.52, "Si": 0.01, "Hf": 0.28, "Pr": 0.14, "La": 0.06}, "threshold_shift_V": -0.956, "largest_force_left_eV_per_angstrom": 0.1, "dopants": {"La": {"effective_coordination_number": 5.63, "oxygen_bond_angstrom": 2.447, "share_of_its_oxygens_on_Si": 0.4, "share_of_its_oxygens_on_Hf": 0.72}, "Pr": {"effective_coordination_number": 5.39, "oxygen_bond_angstrom": 2.392, "share_of_its_oxygens_on_Si": 0.33, "share_of_its_oxygens_on_Hf": 0.71}}, "Si_O_Si_bridges": 43, "oxygens_on_one_Si": 10, "O_O_bonds": 0}, "structure_from_the_learned_potentials": {"cell_angstrom": [10.5, 10.5, 30.0], "elements": "O O O Si O O O Si Si Si O O O O Si O O O O O O O O O O Si Si O O O Si Si O Si O O Si O O O Si Si Si O Si O O Si O O O O O O O O Si O Si O O Si Si O Si O Si Si O Si O O O Hf O O Hf O O Hf O O O Hf O O Hf Hf Hf O O Hf Hf O O O Hf Hf O O O O O O O Hf O Hf Hf Hf O O O O O O O Hf O O Hf O O Hf O Hf O O O Hf Hf O Hf O O O O O O O O Hf Hf O O O O O Pr La O Pr O Pr La Pr O O O La La O O O", "tags": "10011101101011011000001010011010111000100000101001110010001011000011011122122111111212222111221121222212211112121222111122112111111121211222212111111111111111111111", "positions_angstrom": [[5.4, 3.703, 13.429], [8.244, 7.063, 5.452], [1.873, 1.411, 7.271], [1.832, 3.162, 11.805], [1.404, 4.258, 12.865], [2.31, 6.196, 10.428], [1.326, 9.439, 7.541], [7.899, 5.394, 11.514], [9.928, 2.647, 9.905], [7.905, 9.722, 8.748], [6.442, 5.762, 12.184], [9.821, 8.393, 6.73], [9.016, 5.996, 12.468], [6.793, 1.19, 12.011], [4.308, 3.884, 6.661], [4.038, 7.984, 11.325], [5.314, 3.813, 10.676], [9.495, 9.501, 9.077], [7.973, 9.884, 5.537], [5.726, 4.216, 5.937], [7.394, 2.097, 5.805], [3.8, 10.243, 7.766], [10.375, 8.3, 14.88], [7.485, 3.846, 7.854], [7.65, 5.773, 9.926], [7.238, 3.66, 6.241], [0.405, 1.994, 7.021], [0.672, 2.518, 10.901], [3.638, 0.976, 14.885], [1.698, 5.361, 8.007], [2.621, 0.653, 13.685], [2.68, 9.256, 8.388], [2.862, 3.671, 10.662], [3.555, 9.538, 11.189], [8.839, 1.742, 10.69], [7.784, 0.582, 7.867], [1.443, 4.853, 6.477], [3.001, 4.612, 5.966], [7.833, 3.773, 11.895], [8.394, 4.509, 5.462], [8.338, 4.94, 8.712], [3.43, 1.327, 7.661], [1.965, 6.646, 8.947], [0.536, 7.417, 9.004], [6.287, 10.222, 11.423], [4.382, 4.26, 8.265], [9.447, 4.17, 9.666], [0.031, 8.687, 8.133], [7.431, 8.528, 7.709], [2.468, 9.638, 9.982], [4.805, 10.464, 10.816], [0.365, 9.914, 16.745], [0.649, 3.451, 6.384], [0.347, 5.81, 5.674], [7.159, 9.73, 10.156], [4.195, 2.248, 6.574], [9.213, 5.822, 5.989], [9.158, 5.789, 7.616], [5.27, 4.614, 12.109], [9.852, 1.128, 6.141], [3.969, 5.559, 12.361], [1.041, 9.328, 15.377], [8.248, 0.815, 6.313], [3.086, 7.684, 8.328], [8.273, 8.459, 6.294], [10.147, 2.132, 8.416], [3.052, 6.74, 11.738], [4.096, 3.412, 9.656], [3.798, 1.894, 9.133], [8.101, 2.183, 12.063], [2.166, 7.3, 12.923], [6.24, 9.3, 12.731], [9.054, 1.103, 22.272], [5.131, 9.94, 22.973], [9.246, 8.589, 18.64], [3.857, 2.797, 24.17], [5.33, 6.26, 22.66], [10.147, 10.354, 20.353], [9.485, 7.853, 21.724], [2.926, 5.276, 20.299], [5.513, 4.406, 16.38], [2.615, 4.978, 18.206], [6.084, 6.535, 15.134], [2.75, 7.823, 23.917], [2.772, 5.794, 15.371], [0.962, 4.473, 22.477], [5.224, 2.727, 22.63], [7.684, 1.06, 23.808], [0.293, 6.469, 22.46], [7.492, 9.192, 21.221], [4.637, 6.369, 20.48], [7.391, 4.481, 20.358], [2.51, 4.476, 23.779], [3.311, 9.778, 24.365], [8.792, 3.871, 21.916], [7.228, 6.554, 21.588], [10.392, 2.671, 22.737], [6.298, 2.963, 17.731], [5.93, 8.208, 23.462], [6.779, 6.048, 24.157], [3.716, 4.38, 22.134], [6.245, 4.446, 22.253], [1.309, 6.259, 20.773], [8.644, 9.581, 23.77], [1.056, 8.418, 23.007], [9.205, 8.347, 16.671], [2.679, 3.29, 20.108], [4.636, 0.444, 16.726], [9.504, 5.065, 17.492], [7.905, 7.682, 23.331], [1.214, 0.122, 14.361], [9.053, 2.73, 24.29], [5.932, 0.939, 18.448], [1.379, 2.806, 24.342], [1.481, 6.232, 24.221], [1.034, 0.814, 22.802], [4.017, 2.347, 17.762], [4.526, 8.215, 19.426], [8.235, 9.888, 16.1], [2.617, 7.646, 19.026], [10.142, 9.91, 22.208], [3.784, 7.85, 22.258], [4.413, 7.243, 17.316], [2.003, 2.933, 18.253], [6.068, 0.117, 24.548], [2.409, 6.672, 17.134], [4.816, 9.878, 20.617], [6.46, 7.722, 18.842], [1.762, 2.658, 16.153], [8.119, 7.699, 20.058], [4.106, 1.18, 19.752], [3.824, 9.934, 18.275], [7.816, 4.374, 23.655], [6.167, 4.821, 18.755], [6.347, 0.999, 22.243], [8.132, 6.575, 16.746], [2.059, 1.102, 19.151], [6.578, 2.813, 24.138], [9.209, 6.106, 23.667], [3.734, 1.001, 22.294], [3.935, 6.088, 24.179], [6.098, 6.25, 17.224], [2.61, 1.196, 23.941], [5.362, 2.546, 20.533], [2.391, 8.538, 15.781], [8.019, 3.653, 16.785], [2.47, 1.978, 12.772], [0.043, 3.438, 18.0], [7.024, 0.228, 14.471], [4.41, 7.824, 14.408], [8.679, 2.013, 13.575], [7.593, 0.663, 20.117], [0.33, 6.67, 17.166], [10.139, 2.292, 15.735], [7.348, 4.668, 14.626], [0.449, 6.071, 13.901], [9.859, 4.599, 15.417], [6.058, 1.775, 15.993], [8.721, 5.68, 19.403], [3.658, 3.623, 15.144], [1.17, 9.517, 18.916], [3.08, 9.947, 12.695], [5.385, 9.492, 15.646], [7.8, 2.863, 19.316]]}, "structure_after_r2SCAN": {"cell_angstrom": [10.5, 10.5, 30.0], "elements": "O O O Si O O O Si Si Si O O O O Si O O O O O O O O O O Si Si O O O Si Si O Si O O Si O O O Si Si Si O Si O O Si O O O O O O O O Si O Si O O Si Si O Si O Si Si O Si O O O Hf O O Hf O O Hf O O O Hf O O Hf Hf Hf O O Hf Hf O O O Hf Hf O O O O O O O Hf O Hf Hf Hf O O O O O O O Hf O O Hf O O Hf O Hf O O O Hf Hf O Hf O O O O O O O O Hf Hf O O O O O Pr La O Pr O Pr La Pr O O O La La O O O", "tags": "10011101101011011000001010011010111000100000101001110010001011000011011122122111111212222111221121222212211112121222111122112111111121211222212111111111111111111111", "positions_angstrom": [[5.302, 3.718, 13.372], [8.244, 7.063, 5.452], [1.873, 1.411, 7.271], [1.731, 3.236, 11.734], [1.298, 4.354, 12.765], [2.308, 6.188, 10.41], [1.326, 9.439, 7.541], [7.779, 5.448, 11.465], [9.866, 2.644, 9.893], [7.905, 9.722, 8.748], [6.307, 5.811, 12.096], [9.821, 8.393, 6.73], [8.872, 6.062, 12.428], [6.66, 1.255, 11.912], [4.308, 3.884, 6.661], [3.976, 8.0, 11.363], [5.19, 3.839, 10.675], [9.495, 9.501, 9.077], [7.973, 9.884, 5.537], [5.726, 4.216, 5.937], [7.394, 2.097, 5.805], [3.8, 10.243, 7.766], [10.135, 8.41, 14.704], [7.485, 3.846, 7.854], [7.605, 5.802, 9.867], [7.238, 3.66, 6.241], [0.405, 1.994, 7.021], [0.562, 2.486, 10.933], [3.391, 1.083, 14.825], [1.698, 5.361, 8.007], [2.454, 0.752, 13.578], [2.68, 9.256, 8.388], [2.71, 3.702, 10.529], [3.505, 9.551, 11.167], [8.726, 1.772, 10.637], [7.784, 0.582, 7.867], [1.443, 4.853, 6.477], [3.001, 4.612, 5.966], [7.72, 3.826, 11.806], [8.394, 4.509, 5.462], [8.338, 4.94, 8.712], [3.43, 1.327, 7.661], [1.965, 6.646, 8.947], [0.536, 7.417, 9.004], [6.219, 10.248, 11.365], [4.382, 4.26, 8.265], [9.441, 4.184, 9.659], [0.031, 8.687, 8.133], [7.431, 8.528, 7.709], [2.411, 9.635, 9.969], [4.754, 10.433, 10.706], [0.112, 10.113, 16.533], [0.649, 3.451, 6.384], [0.347, 5.81, 5.674], [7.149, 9.736, 10.148], [4.195, 2.248, 6.574], [9.213, 5.822, 5.989], [9.158, 5.789, 7.616], [5.148, 4.656, 12.085], [9.852, 1.128, 6.141], [3.836, 5.573, 12.395], [0.778, 9.469, 15.188], [8.248, 0.815, 6.313], [3.086, 7.684, 8.328], [8.273, 8.459, 6.294], [10.147, 2.132, 8.416], [2.954, 6.77, 11.743], [4.018, 3.426, 9.634], [3.798, 1.894, 9.133], [7.97, 2.242, 11.994], [1.999, 7.39, 12.828], [6.133, 9.375, 12.697], [8.683, 1.316, 22.075], [4.759, 10.153, 22.776], [8.955, 8.746, 18.432], [3.485, 3.01, 23.974], [4.958, 6.474, 22.463], [9.751, 10.564, 20.15], [9.145, 8.07, 21.513], [2.584, 5.445, 20.122], [5.265, 4.577, 16.223], [2.303, 5.142, 18.046], [5.82, 6.695, 14.995], [2.379, 8.036, 23.72], [2.439, 5.899, 15.24], [0.591, 4.686, 22.28], [4.852, 2.94, 22.433], [7.312, 1.274, 23.611], [-0.079, 6.682, 22.263], [7.137, 9.362, 21.058], [4.295, 6.551, 20.292], [7.044, 4.706, 20.192], [2.138, 4.689, 23.583], [2.94, 9.991, 24.168], [8.433, 4.085, 21.733], [6.888, 6.749, 21.384], [10.02, 2.884, 22.54], [6.015, 3.142, 17.593], [5.558, 8.422, 23.265], [6.407, 6.261, 23.961], [3.345, 4.593, 21.938], [5.873, 4.659, 22.056], [0.976, 6.45, 20.594], [8.273, 9.794, 23.574], [0.684, 8.631, 22.81], [8.926, 8.481, 16.474], [2.362, 3.441, 19.938], [4.392, 0.611, 16.628], [9.225, 5.219, 17.357], [7.534, 7.895, 23.135], [1.003, 0.217, 14.124], [8.681, 2.943, 24.093], [5.652, 1.113, 18.307], [1.008, 3.019, 24.145], [1.109, 6.445, 24.024], [0.663, 1.027, 22.605], [3.732, 2.518, 17.606], [4.202, 8.408, 19.258], [8.057, 10.088, 15.904], [2.297, 7.836, 18.839], [9.77, 10.124, 22.012], [3.412, 8.063, 22.062], [4.097, 7.415, 17.115], [1.721, 3.103, 18.058], [5.696, 0.33, 24.351], [2.104, 6.832, 16.974], [4.476, 10.069, 20.469], [6.133, 7.937, 18.652], [1.48, 2.816, 15.976], [7.794, 7.906, 19.862], [3.754, 1.375, 19.616], [3.513, 10.115, 18.14], [7.445, 4.587, 23.458], [5.846, 5.017, 18.587], [5.976, 1.212, 22.047], [7.843, 6.71, 16.574], [1.732, 1.271, 18.956], [6.206, 3.026, 23.941], [8.837, 6.319, 23.471], [3.362, 1.214, 22.097], [3.564, 6.302, 23.982], [5.789, 6.436, 17.064], [2.238, 1.41, 23.744], [5.03, 2.753, 20.342], [2.115, 8.681, 15.631], [7.776, 3.752, 16.646], [2.442, 2.085, 12.671], [-0.252, 3.582, 17.856], [6.735, 0.443, 14.368], [4.175, 8.019, 14.342], [8.509, 2.071, 13.52], [7.24, 0.889, 20.0], [0.029, 6.83, 16.997], [9.809, 2.402, 15.675], [7.156, 4.839, 14.555], [0.281, 6.164, 13.82], [9.589, 4.74, 15.287], [5.794, 1.953, 15.863], [8.402, 5.884, 19.234], [3.396, 3.764, 14.972], [0.838, 9.695, 18.74], [3.026, 10.04, 12.645], [5.174, 9.666, 15.572], [7.489, 3.08, 19.18]]}, "notes_on_the_results": {"known_limit": "Where our DFT code holds a lanthanide's 4f shell in the core, it uses pslibrary's PAW files with an added f projector. That projector was set by agreement with VASP, so a repeat in VASP isn't wholly independent. "}, "run_times": ["melt and quench of 2 cells with the learned potential PET-MAD, 64 runs (164 atoms): 2,612 to 6,873 s each on 4 vCPUs (AMD EPYC, Intel Xeon).", "r²SCAN relaxation in our DFT code, 126 runs (164 atoms): 172 to 1,145 s each on 16 vCPUs (AMD EPYC, Intel Xeon).", "HSE06 single point in our DFT code, 4 runs (164 atoms): 485 to 807 s each on 16 vCPUs (AMD EPYC, Intel Xeon)."]}